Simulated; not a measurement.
{"formula": "Hf4AuGeN2", "space_group": "P-6m2", "property": "orbital make-up of the electronic states", "method": {"name": "r²SCAN, with Löwdin's projections of the states", "program": "our DFT code", "known_error": "In our tests on 61 crystals, our DFT code and VASP agreed within 0.05 eV on a centre and 1 point on a share nine times in ten, but another choice of orbitals often changes a share by 10 to 60% of itself, and typically moves a centre by 0.1 eV, or by 0.3 for an early metal's d and 0.7 for a metal's p."}, "notes": ["Our DFT code projects the states on free atoms' orbitals, made orthogonal by Löwdin's method, and our own script averages over energy, so counts and shares are approximate.", "A shell's centre is the mean energy of the middle 80% of its filled states, over all its element's atoms, and its marks are the means around their 10% and 90% points. Its count includes its share of the bonds, so a formally empty shell has one too.", "What a shell has below the lowest energy that is counted, as in the 2s bands of N, O and F, is left out, so its count can be short.", "Energies are from the Fermi level, and states are counted down to −12 eV, or −17 for Ge 4s. A shell may have gaps between its marks, so its centre is a mean and needn't be a level. Weight in a distant band can pull a mark far out, and the centre too.", "Densities of states are of both spins, and are converged to about 5%, except beside narrow peaks and in dips. Those at the Fermi level are averaged over about 0.1 eV, so beside a steep edge they take in its tail.", "The rest of the states lies in shells that aren't named, such as most elements' outer s, or in no orbital, as between the atoms. Most metals' empty p shells aren't projected on, so their neighbours' counts and shares take in part of that weight.", "These states are calculated without spin–orbit coupling, which would split Au 5d and Hf 5d."], "structure": {"cell": {"a": 3.244, "c": 13.61}, "sites": [["Hf", "2g", 0, 0, 0.3462], ["Hf", "2h", "1/3", "2/3", 0.1625], ["Au", "1a", 0, 0, 0], ["Ge", "1d", "1/3", "2/3", 0.5], ["N", "2i", "2/3", "1/3", 0.2522]], "relaxed_in": "r²SCAN", "starting_structure": "a calculated one from the Open Quantum Materials Database"}, "values": {"filled_shells": {"Hf 5d": {"electrons_per_atom": 2.8, "centre_eV": -3.39, "lower_mark_eV": -7.0, "upper_mark_eV": -0.6}, "Au 5d": {"electrons_per_atom": 9.5, "centre_eV": -4.96, "lower_mark_eV": -6.0, "upper_mark_eV": -3.4}, "Ge 4s": {"electrons_per_atom": 1.4, "centre_eV": -9.27, "lower_mark_eV": -11.2, "upper_mark_eV": -5.5}, "Ge 4p": {"electrons_per_atom": 2.8, "centre_eV": -3.52, "lower_mark_eV": -6.9, "upper_mark_eV": -1.4}, "N 2p": {"electrons_per_atom": 4.0, "centre_eV": -5.93, "lower_mark_eV": -7.3, "upper_mark_eV": -4.4}}, "states_at_the_fermi_level_per_eV_per_atom": 0.33, "mean_states_per_eV_per_atom_in_ranges_from_the_fermi_level": {"−1.5 to 0 eV": 0.37, "−0.3 to 0 eV": 0.27, "0 to 0.3 eV": 0.44, "0 to 1.5 eV": 0.43}, "shares_at_the_fermi_level_percent": {"Hf 5d": 65, "Ge 4p": 13, "N 2p": 6, "Au 5d": 4, "Ge 4s": 1, "the rest": 11}, "states_at_the_fermi_level_per_eV_per_atom_of_its_element": {"Hf 5d": 0.43, "Au 5d": 0.1, "Ge 4s": 0.036, "Ge 4p": 0.35, "N 2p": 0.077}}, "ground_state": {"method": "r²SCAN", "program": "our DFT code", "energy_above_hull_meV_per_atom": 116, "magnetic_order": "none"}, "notes_on_the_results": {"notes": ["Within 1.5 eV of the Fermi level the density of states, per eV and atom and averaged over about 0.1 eV, is highest (0.59) at −0.85 eV. It stays above half of that from −1.08 to −0.23 eV. Within 1.5 eV of the Fermi level it is lowest (0.22) at −1.25 eV."]}, "run_times": {"this_property": ["Our DFT code, r²SCAN single point with density of states (8 atoms, 507 k-points, 2,645-point k-mesh for the density of states): 69 s on 4 vCPUs (Intel Xeon)."]}}